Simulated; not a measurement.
{"formula": "Nd3NiGaSe7", "space_group": "P6_3", "property": "effective masses", "method": {"name": "r²SCAN without spin–orbit coupling or phonons, as the bare bands' conductivity masses, averaged over each edge's carriers at 300 K", "program": "Our DFT code and BoltzTraP2 26.3.1"}, "notes": ["A carrier's mass is the harmonic mean over directions.", "The distance to the next band is the least at one k-point, among the states within 0.1 eV of the edge.", "The masses are averaged over magnetic domains.", "Real 4f levels, which are left out, can lie within the gap, and then take the place of a band edge.", "The moments are held in their order, which a real crystal may have lost at 300 K. Another order, even of nearly the same energy, can halve or double a heavy mass.", "The remaining notes are on the crystal's structure and ground state.", "Nd is calculated as trivalent, with its 4f electrons held in the core, so their moment and levels are left out. Its PAW file is pslibrary's, regenerated with an added f projector that was set by agreement with VASP.", "r²SCAN can choose the wrong magnetic order, or give one to a crystal that really has none."], "caution": "Some of these results are doubtful; see the notes after them.", "structure": {"cell": {"a": 10.238, "c": 6.559}, "sites": [["Nd", "6c", 0.1628, 0.3763, 0], ["Ni", "2a", 0, 0, 0.1744], ["Ga", "2b", "1/3", "2/3", 0.5797], ["Se", "2b", "1/3", "2/3", 0.2163], ["Se", "6c", 0.086, 0.5611, 0.7246], ["Se", "6c", 0.1018, 0.23, 0.4101]], "relaxed_in": "r²SCAN", "starting_structure": "a calculated one from the Materials Project"}, "values": {"electron_mass_mₑ": 5.6, "electron_masses_by_direction_mₑ": {"in the ab plane": 6.0, "along c": 5.0}, "electron_density_of_states_mass_mₑ": 4.6, "effective_density_of_conduction_states_at_300_K_per_cm3": 2.5e+20, "distance_to_the_next_conduction_band_of_its_spin_eV": 0.0, "hole_mass_mₑ": 3.1, "hole_masses_by_direction_mₑ": {"in the ab plane": 2.8, "along c": 3.9}, "hole_density_of_states_mass_mₑ": 3.8, "effective_density_of_valence_states_at_300_K_per_cm3": 1.9e+20, "distance_to_the_next_valence_band_of_its_spin_eV": 0.0}, "ground_state": {"method": "r²SCAN", "program": "our DFT code", "energy_above_hull_meV_per_atom": 0, "magnetic_order_without_4f_moments": "antiferromagnetic"}, "notes_on_the_results": {"notes": ["Two bands of one spin meet at the conduction bottom, to within 5 meV.", "The gap of these bands, 1.33 eV, is well under HSE06's, 2.28, but HSE06 can overstate the gaps of such compounds, so either may be the nearer.", "The magnetic cell is twice as large as the crystal's primitive cell. That folds the bands, so the next band can be the same one, brought from another wavevector.", "The remaining notes are on the crystal's structure and ground state.", "Without a U, the gap in r²SCAN of a compound with moments on an open d shell can be several times too narrow."], "on_the_method": {"known_error": "We have no test on magnets or on bands as narrow as its electrons' and holes', whose masses depend strongly on the functional, and whose real carriers often hop as small polarons."}}, "run_times": {"this_property": ["Our DFT code, r²SCAN single point with band energies, 9 runs (48 atoms, 48 k-points, spin-polarised): from 3.0 min (bands at 18 k-points) to 18 min (bands at 160 k-points) on 16 vCPUs (AMD EPYC), summing to 98 min.", "BoltzTraP2, band interpolation and Boltzmann transport (48 atoms, 24 bands, 432 irreducible k-points): 13 s on 4 vCPUs (Intel Xeon).", "Together these used 26 vCPU-hours."]}}